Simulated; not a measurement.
{"formula": "Zr2Ga3", "space_group": "Fdd2", "property": "relaxed structure and formation energy", "method": {"name": "r²SCAN", "program": "dft", "known_error": "On alloys and other crystals with few anions or none in our tests, it missed measured formation enthalpies by 0.05 eV per atom and volumes by 1.5% on average."}, "notes": ["A learned potential took the relaxation's first steps, and DFT finished it. No distortion of lower symmetry was looked for, except any that an order of spins or orbitals brings, so the crystal may be unstable against one.", "The hull is built from a list of measured and predicted phases of these elements, in the same method. Most of those were relaxed by a learned potential and then loosely by DFT, which in a few left the potential's cell as it was.", "In our tests the cohesive energies of 22 transition metals missed by 0.4 eV per atom on average, and a compound carries its elements' errors in proportion.", "The states at the Fermi level are averaged over about 0.1 eV.", "A label such as Ga1 counts that element's sites, in the structure's order.", "The formation energy is relative to ω-Zr (lower in r²SCAN than its usual form) and α-Ga."], "structure": {"cell": {"a": 9.453, "b": 13.803, "c": 5.501}, "sites": [["Zr", "16b", 0.0713, 0.198, 0], ["Ga", "8a", 0, 0, 0.1409], ["Ga", "16b", 0.0704, 0.1168, 0.5094]], "relaxed_in": "r²SCAN", "before_relaxation": {"source": "a calculated one from the Materials Project", "space_group": "Fdd2", "cell": {"a": 9.451, "b": 13.795, "c": 5.501}, "sites": [["Zr", "16b", 0.071, 0.1979, 0], ["Ga", "8a", 0, 0, 0.1402], ["Ga", "16b", 0.0703, 0.1165, 0.5092]]}}, "values": {"formation_energy_eV_per_atom": -0.686, "energy_above_hull_meV_per_atom": 0, "cohesive_energy_eV_per_atom": 4.67, "band_gap_eV": 0.0, "states_at_fermi_level_per_eV_per_atom": 0.46, "unenhanced_sommerfeld_coefficient_mJ_per_K2_per_mol_of_atoms": 1.08, "density_g_per_cm3": 7.25, "volume_Å3_per_atom": 17.94, "magnetic_order": "none", "dimensions_of_bonding": 3, "is_polar": true, "nearest_neighbours_Å": {"Ga–Ga": 2.59, "Zr–Ga": 2.83}, "neighbours": {"Zr": "9 Ga at 2.83 to 3.18 Å and 5 Zr (2 at 3.38, 2 at 3.40 and 1 at 3.67 Å)", "Ga1": "4 Ga (2 at 2.59 and 2 at 2.67 Å) and 6 Zr (2 at 2.83, 2 at 2.92 and 2 at 3.18 Å)", "Ga2": "4 Ga (1 at 2.59, 1 at 2.67 and 2 at 2.74 Å) and 6 Zr at 2.85 to 3.02 Å"}, "lowest_mixture_of_other_formulas": [{"formula": "Zr3Ga5", "space_group": "Cmcm", "share_of_atoms": 0.8, "formation_energy_eV_per_atom": -0.673, "structure_is_from": "the Materials Project"}, {"formula": "ZrGa", "space_group": "I4_1/amd", "share_of_atoms": 0.2, "formation_energy_eV_per_atom": -0.724, "structure_is_from": "the Materials Project"}], "energy_above_that_mixture_meV_per_atom": -3}, "measured": ["Measured: volume 17.85 Å³/atom (diffraction)."], "notes_on_the_results": {"notes": ["Learned potentials relaxed some other structures of this formula and put them higher, and DFT didn't calculate them. The nearest is in space group P4/m, and is estimated to lie about 85 meV per atom higher.", "The relaxed crystal is itself among the listed phases, one from the Materials Project, and the Materials Project or the COD lists a sample in its space group.", "No lower state came from starting with parallel or opposed spins."]}, "run_times": {"relaxation_and_ground_state": ["r²SCAN single point, 6 runs (10 atoms): from 9 s (192 k-points, light settings) to 58 s (192 k-points, spin-polarised, light settings) on 4 vCPUs (AMD EPYC), summing to 3.2 min.", "r²SCAN single point, 5 runs (spin-polarised, light settings): from 19 s to 51 s (both of those: 10 atoms, 192 k-points) on 16 vCPUs, summing to 2.7 min.", "r²SCAN relaxation (10 atoms, 245 k-points, 6 steps): 37 s on 16 vCPUs (AMD EPYC).", "r²SCAN single point with band energies (10 atoms, 245 k-points, bands at 195 k-points): 12 s on 16 vCPUs (AMD EPYC).", "Together these used 70 vCPU-minutes."]}}